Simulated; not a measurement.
{"formula": "C19H15NO4", "space_group": "P-1", "property": "orbital make-up of the electronic states", "method": {"name": "r²SCAN+rVV10, with Löwdin's projections of the states", "program": "our DFT code", "known_error": "In our tests on 61 crystals, our DFT code and VASP agreed within 0.05 eV on a centre and 1 point on a share nine times in ten, but another choice of orbitals often changes a share by 10 to 60% of itself, and typically moves a centre by 0.1 eV, or by 0.3 for an early metal's d and 0.7 for a metal's p."}, "notes": ["Our DFT code projects the states on free atoms' orbitals, made orthogonal by Löwdin's method, and our own script averages over energy, so counts and shares are approximate.", "A shell's centre is the mean energy of the middle 80% of its filled states, over all its element's atoms, and its marks are the means around their 10% and 90% points. Its count includes its share of the bonds, so a formally empty shell has one too.", "Energies are from the valence-band top, and states are counted down to −12 eV. A shell may have gaps between its marks, so its centre is a mean and needn't be a level. Weight in a distant band can pull a mark far out, and the centre too.", "The shares of the highest filled and the lowest empty state are means over any states that are degenerate with them. Those within 0.3 eV can differ, since a flatter band nearby can outweigh that state.", "The rest of the states lies in shells that aren't named, such as most elements' outer s, or in no orbital, as between the atoms.", "The remaining notes are on the crystal's structure and ground state.", "In a crystal of molecules, the gap in r²SCAN+rVV10 was typically 35 to 45% narrower than by G₀W₀ in our tests."], "caution": "Some of these results are doubtful; see the notes after them.", "values": {"filled_shells": {"C 2p": {"electrons_per_atom": 2.7, "centre_eV": -5.07, "lower_mark_eV": -9.3, "upper_mark_eV": -1.2}, "H 1s": {"electrons_per_atom": 0.7, "centre_eV": -5.58, "lower_mark_eV": -9.5, "upper_mark_eV": -2.9}, "O 2p": {"electrons_per_atom": 4.5, "centre_eV": -3.74, "lower_mark_eV": -7.5, "upper_mark_eV": -0.7}, "N 2p": {"electrons_per_atom": 3.4, "centre_eV": -5.44, "lower_mark_eV": -11.0, "upper_mark_eV": -0.2}}, "shares_within_0.3_eV_of_the_valence_band_top_percent": {"C 2p": 55, "N 2p": 24, "O 2p": 17, "H 1s": 2, "the rest": 2}, "shares_within_0.3_eV_of_the_conduction_band_bottom_percent": {"C 2p": 77, "O 2p": 17, "H 1s": 2, "the rest": 4}, "shares_of_the_highest_filled_state_percent": {"C 2p": 54, "N 2p": 21, "O 2p": 21, "H 1s": 3, "the rest": 1}, "shares_of_the_lowest_empty_state_percent": {"C 2p": 76, "O 2p": 18, "H 1s": 3, "the rest": 4}}, "structure": {"cell": {"a": 6.584, "b": 7.966, "c": 13.502, "alpha": 90.63, "beta": 94.99, "gamma": 97.36}, "sites": [["C", "2i", 0.0099, 0.0729, 0.2927], ["C", "2i", 0.0829, 0.0744, 0.7741], ["C", "2i", 0.1263, 0.6111, 0.0946], ["C", "2i", 0.1917, 0.5263, 0.1779], ["C", "2i", 0.2154, 0.1611, 0.2692], ["C", "2i", 0.2444, 0.6725, 0.4847], ["C", "2i", 0.2522, 0.7899, 0.9452], ["C", "2i", 0.2727, 0.6892, 0.0367], ["C", "2i", 0.2969, 0.3146, 0.3369], ["C", "2i", 0.3158, 0.7624, 0.4046], ["C", "2i", 0.3395, 0.1812, 0.5117], ["C", "2i", 0.3533, 0.5614, 0.6572], ["C", "2i", 0.3848, 0.6553, 0.5657], ["C", "2i", 0.4031, 0.2225, 0.0099], ["C", "2i", 0.4017, 0.5146, 0.2041], ["C", "2i", 0.4109, 0.2733, 0.4324], ["C", "2i", 0.451, 0.4059, 0.8548], ["C", "2i", 0.4791, 0.1651, 0.5934], ["C", "2i", 0.4792, 0.6813, 0.0631], ["H", "2i", 0.0351, 0.3806, 0.9243], ["H", "2i", 0.0067, 0.9068, 0.1635], ["H", "2i", 0.0998, 0.1896, 0.7305], ["H", "2i", 0.0769, 0.4722, 0.2252], ["H", "2i", 0.0847, 0.6186, 0.4839], ["H", "2i", 0.1695, 0.3836, 0.3527], ["H", "2i", 0.1716, 0.7167, 0.8812], ["H", "2i", 0.1792, 0.9034, 0.9558], ["H", "2i", 0.1811, 0.1239, 0.511], ["H", "2i", 0.2382, 0.0537, 0.8022], ["H", "2i", 0.1988, 0.1974, 0.191], ["H", "2i", 0.2112, 0.775, 0.3394], ["H", "2i", 0.2897, 0.4106, 0.8351], ["H", "2i", 0.326, 0.0691, 0.2709], ["H", "2i", 0.4255, 0.0936, 0.656], ["O", "2i", 0.0795, 0.8803, 0.639], ["O", "2i", 0.1936, 0.4838, 0.6823], ["O", "2i", 0.2192, 0.1947, 0.0156], ["O", "2i", 0.462, 0.8407, 0.9226], ["N", "2i", 0.4547, 0.4253, 0.2889]], "relaxed_in": "r²SCAN+rVV10", "starting_structure": "a measured one from the Crystallography Open Database"}, "ground_state": {"method": "r²SCAN+rVV10", "program": "our DFT code", "energy_above_hull_meV_per_atom": 194, "magnetic_order": "none"}, "notes_on_the_results": {"notes": ["What a shell has below the lowest energy that is counted, as in the 2s bands of N, O and F, is left out, so its count can be short. That limit may run through a band here, so the marks and centres of N 2p may depend on it.", "The remaining notes are on the crystal's structure and ground state.", "Its volume ends 6% smaller than in the measured structure from which it began. The calculation leaves out thermal and zero-point expansion."]}, "run_times": {"this_property": ["Our DFT code, r²SCAN+rVV10 single point with density of states (78 atoms, 48 k-points, 315-point k-mesh for the density of states): 5.5 min on 16 vCPUs (Intel Xeon)."]}}